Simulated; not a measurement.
{"conductor": "Cu (fcc)", "boundary": "Σ13 (510)[001] symmetric tilt boundary", "disorientation_deg": 22.6, "guest": "Si", "series": ["The resistance that guests add to the Σ13 (510)[001] symmetric tilt boundary of Cu (fcc)", "The resistance that Si adds to conductors' grain boundaries"], "method": "Landauer transmission at zero bias between two semi-infinite perfect crystals, from plane-wave PAW DFT in our DFT code, in r²SCAN, PBEsol and LAK (the meta-GGA of Lebeda, Aschebrock and Kümmel), all on one structure. The junction's potential comes from a slab of 138 atoms, with about 15 Å or more of each crystal, k-points that span 38 Å or more, a Gaussian smearing of 0.1 eV and no search for lower electronic states. Each crystal's potential comes from a bulk run of its own. The plane waves fade out smoothly around 450 eV in r²SCAN, 360 eV in PBEsol and 570 eV in LAK. The conductance per area, G, is averaged over the electrons' energies at 300 K, with the atoms at rest, and is summed over 1,096 inequivalent k-points in r²SCAN, which the program refined. With G₁ and G₂ the perfect crystals' ballistic conductances, the specific resistance is 1/G − (1/G₁ + 1/G₂)/2, a formula that takes the arriving electrons' directions to be randomised. 1 fΩ m² is 10⁻¹⁵ Ω m². Those sizes and methods are of the cell with 3.07 guests per nm². The clean boundary has the same cutoffs, in its own repeat.", "structure_found_by": "The clean boundary is flat, ordered and at 0 K. 1,031 trials on interatomic potentials, ranked by the learned potential PET-MAD, proposed its forms. r²SCAN relaxed the best in a periodic bicrystal, whose boundaries are about 12 Å apart, and this is the lowest that ended soundly, or the simplest that ties with it. It was then set between two perfect crystals at r²SCAN's lattice, which were held at the offset of that bicrystal's grains, and r²SCAN relaxed the 18 Å between them again, in a slab with about 7 Å or more of each. At 1.02 guests per nm², a learned potential proposed the guest's sites, r²SCAN relaxed 7 of them, and the lowest sound one was taken. Each denser cell starts from that site in a smaller repeat, with no new search, so it needn't be the lowest form at its coverage, and whether it would form wasn't calculated. Every cell was relaxed as a bicrystal with guests at one of its two boundaries, whose grains could part and slide, and then between perfect crystals as the clean one was. The guests are an ordered array, and not a random one. The dilute guest had no moment over 0.1 μB, so no cell has spin.", "tests": "On 15 ordered grain boundaries in 11 conductors, 25 Å of each crystal in the slab changed the resistance by at most 0.5%. Relaxing a region about 10 Å thicker around each of those boundaries changed its resistance by at most 2%. As a second code, SIESTA with TBtrans repeated 200 of our smaller ordered boundaries in PBEsol, on the same structures and by the same formula. Of those, 95 had a guest, and 183 were drawn at random. It gave no result on 2 more. Our DFT code's whole resistance differed from SIESTA's by a median 1.3%, and by at most 20%. In seven null tests, in which the guest was the host's own atom in a shaken supercell, the resistance came within 1.5% of the clean boundary's, and our margin for a real change is twice that. Without the refined run, what the guests add in the main method moved by a median 0.2% of the clean boundary's resistance, and by at most 3%, in 51 cells of 19 cases. A null test at copper's coherent twin was then 3.6% off, so without that run the margin is 7% at a boundary that reflects under a tenth.", "lab_check": "We found no usable measurement of what a known amount of an impurity adds to a boundary's resistance. On elemental metals' clean boundaries this method missed its lab check, as in earlier studies, since real polycrystals resisted up to several times as much.", "the_dilute_site": {"about": "In r²SCAN, PBEsol and RPBE, on r²SCAN's structures, scaled to each method's lattice, at a fixed length and at 0 K. A negative energy favours the boundary over the guest's lowest site in the bulk. In 20 tests, twice the area moved such an energy by about 0.04 eV on average (3 to 6% of the mean size), and by 0.2 eV at most. The lab check above isn't of these energies.", "sort": "in place of Cu", "distance_from_the_boundary's_plane_A": 1.18, "segregation_energy_eV": {"r²SCAN": -0.34, "PBEsol": -0.33, "RPBE": -0.31}}, "by_coverage": [{"guests_per_nm2": 1.02, "guests'_spacing_along_their_rows_and_between_those_A": [9.1, 10.8], "doubts": ["Some of these results are doubtful; see the notes after them."], "results": {"r²SCAN": {"specific_resistance_fOhm_m2": 0.162, "conductance_per_fOhm_m2": 0.9543, "perfect_crystal's_ballistic_conductance_per_fOhm_m2": 1.13, "percent_of_channels_reflected": 15.5, "program's_estimate_of_the_k_sum's_error_in_the_conductance_percent": 0.5}, "PBEsol": {"specific_resistance_fOhm_m2": 0.158, "conductance_per_fOhm_m2": 0.9613, "perfect_crystal's_ballistic_conductance_per_fOhm_m2": 1.13, "percent_of_channels_reflected": 15.2, "program's_estimate_of_the_k_sum's_error_in_the_conductance_percent": 0.5}, "LAK": {"specific_resistance_fOhm_m2": 0.17, "conductance_per_fOhm_m2": 0.9449, "perfect_crystal's_ballistic_conductance_per_fOhm_m2": 1.13, "percent_of_channels_reflected": 16.1, "program's_estimate_of_the_k_sum's_error_in_the_conductance_percent": 0.5}}, "clean_boundary's_specific_resistance_fOhm_m2": {"r²SCAN": 0.112, "PBEsol": 0.111, "LAK": 0.115}, "added_resistance_fOhm_m2": {"r²SCAN": 0.05, "PBEsol": 0.046, "LAK": 0.055}, "added_as_percent_of_the_clean": {"r²SCAN": 45, "PBEsol": 41, "LAK": 47}, "agreement": "All 3 methods with a value have it raise the resistance, by 41% to 47%.", "in_r²SCAN": {"guest's_neighbours_within_1.25_times_its_shortest_bonds_A": {"Cu": [2.29, 2.34, 2.38, 2.39, 2.39, 2.45, 2.55, 2.55, 2.61, 2.61]}, "widening_over_the_clean_boundary_A": -0.01, "grains'_slide_from_the_start_A": 0.0, "largest_change_in_a_distance_under_3.5_A_from_the_start_A": 0.02, "guest's_Bader_charge_e": 0.18}, "notes_on_the_results": {"doubts": ["In r²SCAN and PBEsol and LAK this cell or the clean one lacks the second, refined self-consistent run, so their difference is less sure."]}}, {"guests_per_nm2": 3.07, "guests'_spacing_along_their_rows_and_between_those_A": [3.6, 9.1], "doubts": ["Some of these results are doubtful; see the notes after them."], "results": {"r²SCAN": {"specific_resistance_fOhm_m2": 0.263, "conductance_per_fOhm_m2": 0.8708, "perfect_crystal's_ballistic_conductance_per_fOhm_m2": 1.13, "percent_of_channels_reflected": 22.9, "program's_estimate_of_the_k_sum's_error_in_the_conductance_percent": 0.4}, "PBEsol": {"specific_resistance_fOhm_m2": 0.254, "conductance_per_fOhm_m2": 0.8797, "perfect_crystal's_ballistic_conductance_per_fOhm_m2": 1.13, "percent_of_channels_reflected": 22.4, "program's_estimate_of_the_k_sum's_error_in_the_conductance_percent": 0.4}, "LAK": {"specific_resistance_fOhm_m2": 0.277, "conductance_per_fOhm_m2": 0.8582, "perfect_crystal's_ballistic_conductance_per_fOhm_m2": 1.13, "percent_of_channels_reflected": 23.8, "program's_estimate_of_the_k_sum's_error_in_the_conductance_percent": 0.4}}, "clean_boundary's_specific_resistance_fOhm_m2": {"r²SCAN": 0.112, "PBEsol": 0.111, "LAK": 0.115}, "added_resistance_fOhm_m2": {"r²SCAN": 0.151, "PBEsol": 0.143, "LAK": 0.162}, "added_as_percent_of_the_clean": {"r²SCAN": 134, "PBEsol": 128, "LAK": 140}, "agreement": "All 3 methods with a value have it raise the resistance, by 128% to 140%.", "in_r²SCAN": {"guest's_neighbours_within_1.25_times_its_shortest_bonds_A": {"Cu": [2.28, 2.34, 2.37, 2.38, 2.38, 2.46, 2.54, 2.54, 2.65, 2.65]}, "widening_over_the_clean_boundary_A": -0.01, "grains'_slide_from_the_start_A": 0.03, "largest_change_in_a_distance_under_3.5_A_from_the_start_A": 0.17, "guest's_Bader_charge_e": 0.2}, "notes_on_the_results": {"doubts": ["In r²SCAN and PBEsol and LAK this cell or the clean one lacks the second, refined self-consistent run, so their difference is less sure."]}}], "the_boundary": {"about": "In r²SCAN, for the clean boundary in the periodic bicrystal. A bond joins atoms within 3.05 Å. An atom is disturbed if its neighbours lie, as a root mean square, over a tenth of the shortest bond from their places in either grain.", "lattice_constants_A": [3.576, 3.576, 3.576], "energy_J_m2": 0.942, "excess_volume_A3_per_A2": 0.22, "repeat's_area_A2": 32.6, "the_boundary's_plane_is": "a mirror", "disturbed_atoms_per_nm2": 30.7, "net_bonds_missing_per_nm2": 6.1, "shortest_distances_A": {"bicrystal": {"Cu–Cu": 2.31}, "bulk": {"Cu–Cu": 2.53}}}, "structure_at_3.07_guests_per_nm2": {"guest's_place_among_the_atoms_between_counted_from_0": 23, "repeat_in_the_plane_A": [[3.5757, 0.0, 0.0], [0.0, 9.1162, 0.0]], "lower_crystal": {"fills_the_heights_below_A": 2.928, "vectors_A": [[-3.5757, 0.0, 0.0], [0.0, -9.1162, 0.0], [1.7878, -1.7531, 0.3506]], "atoms_A": [["Cu", 2.684, 5.443, 5.909]]}, "atoms_between_A": [["Cu", 2.684, 1.236, 3.103], ["Cu", 0.896, 8.594, 3.459], ["Cu", 2.684, 6.842, 3.819], ["Cu", 0.896, 5.098, 4.161], ["Cu", 2.684, 3.348, 4.496], ["Cu", 0.896, 1.589, 4.847], ["Cu", 2.684, 8.947, 5.207], ["Cu", 0.896, 7.191, 5.581], ["Cu", 2.684, 5.434, 5.935], ["Cu", 0.896, 3.691, 6.253], ["Cu", 2.684, 1.958, 6.586], ["Cu", 0.896, 0.209, 6.948], ["Cu", 2.684, 7.54, 7.321], ["Cu", 0.897, 5.745, 7.693], ["Cu", 2.684, 4.008, 8.053], ["Cu", 0.896, 2.341, 8.372], ["Cu", 2.684, 0.611, 8.676], ["Cu", 0.897, 7.911, 9.001], ["Cu", 2.685, 6.036, 9.456], ["Cu", 0.897, 4.33, 9.961], ["Cu", 2.684, 2.719, 10.265], ["Cu", 0.897, 1.009, 10.406], ["Cu", 2.684, 8.218, 10.634], ["Si", 0.897, 6.443, 10.977], ["Cu", 2.684, 4.811, 12.054], ["Cu", 0.897, 8.491, 12.163], ["Cu", 2.684, 1.146, 12.174], ["Cu", 0.896, 2.958, 12.198], ["Cu", 0.897, 6.348, 13.258], ["Cu", 2.684, 8.186, 13.692], ["Cu", 0.896, 0.963, 13.941], ["Cu", 2.684, 2.708, 14.074], ["Cu", 0.896, 4.297, 14.443], ["Cu", 2.684, 6.019, 14.908], ["Cu", 0.897, 7.859, 15.309], ["Cu", 2.684, 0.57, 15.65], ["Cu", 0.896, 2.301, 15.971], ["Cu", 2.684, 3.982, 16.289], ["Cu", 0.896, 5.723, 16.636], ["Cu", 2.684, 7.508, 17.004], ["Cu", 0.896, 0.168, 17.376], ["Cu", 2.684, 1.92, 17.742], ["Cu", 0.896, 3.662, 18.081], ["Cu", 2.684, 5.404, 18.403], ["Cu", 0.896, 7.156, 18.751], ["Cu", 2.684, 8.909, 19.12], ["Cu", 0.896, 1.554, 19.481], ["Cu", 2.684, 3.312, 19.836], ["Cu", 0.896, 5.064, 20.176], ["Cu", 2.684, 6.808, 20.517], ["Cu", 0.896, 8.56, 20.872], ["Cu", 2.684, 1.199, 21.228]], "upper_crystal": {"fills_the_heights_above_A": 21.406, "vectors_A": [[3.5757, 0.0, 0.0], [0.0, 9.1162, 0.0], [-1.7878, 1.7531, 0.3506]], "atoms_A": [["Cu", 0.896, 3.655, 18.075]]}}, "run_times": ["r²SCAN relaxation between two leads, in our DFT code (92 atoms): 11 s on one H200.", "r²SCAN relaxation of a bicrystal and its third vector, in our DFT code, 2 runs (204 atoms): 11 to 20 s each on one H100.", "r²SCAN relaxation between two leads, in our DFT code, 2 runs (92 to 276 atoms): 16 to 30 s each on one H100.", "r²SCAN transmission in our DFT code, 3 runs (138 to 414 atoms): 135 to 1,191 s each on one H100.", "PBEsol transmission in our DFT code, 3 runs (138 to 414 atoms): 113 to 737 s each on one H100.", "LAK transmission in our DFT code, 3 runs (138 to 414 atoms): 120 to 1,235 s each on one H100.", "r²SCAN relaxation of a bicrystal and its third vector, in our DFT code, 2 runs (68 atoms): 42 to 109 s each on 16 vCPUs (Intel Xeon, Intel Xeon 6975P-C)."]}